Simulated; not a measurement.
{"formula": "Sr8PdGe2", "space_group": "C2/m", "property": "electric field gradients and quadrupole couplings", "method": {"name": "r²SCAN", "program": "our DFT code", "known_error": "In our tests on 74 crystals, 83 quadrupole couplings of various elements lay typically 10% from the measured ones, and within 25% four times in five, though small ones can be far off."}, "notes": ["The gradients are for atoms at rest. Vzz is the tensor's principal value of largest size. A coupling is the size of eQVzz/h, for the isotope's tabulated quadrupole moment Q (Stone, IAEA, INDC(NDS)-0833, 2021). A site's number counts its element's sites in the structure's order.", "The gradient at Pd is what is left of large parts that cancel. In our repeats of gradients over 0.3 × 10²¹ V/m² that passed our other checks, our DFT code's and VASP's sizes differed by over a quarter at 3 of 36 sites of Pd and 12 of 55 of Pt."], "caution": "Some of these results are doubtful; see the notes after them.", "structure": {"cell": {"a": 20.654, "b": 5.348, "c": 7.519, "beta": 102.97}, "sites": [["Sr", "4i", 0.0886, 0, 0.4156], ["Sr", "4i", 0.1642, 0, 0.9565], ["Sr", "4i", 0.2862, 0, 0.6767], ["Sr", "4i", 0.458, 0, 0.1901], ["Pd", "2a", 0, 0, 0], ["Ge", "4i", 0.3042, 0, 0.27]], "relaxed_in": "r²SCAN", "starting_structure": "a calculated one from the Alexandria database"}, "values": {"sites": {"Sr1": {"Vzz_1e21_V_per_m2": -4.56, "asymmetry": 0.13, "isotope": "87Sr", "quadrupole_coupling_size_MHz": 33.6, "highest_NQR_line_MHz": 5.59}, "Sr2": {"Vzz_1e21_V_per_m2": -1.95, "asymmetry": 0.38, "isotope": "87Sr", "quadrupole_coupling_size_MHz": 14.4, "highest_NQR_line_MHz": 2.37}, "Sr3": {"Vzz_1e21_V_per_m2": 2.42, "asymmetry": 0.48, "isotope": "87Sr", "quadrupole_coupling_size_MHz": 17.8, "highest_NQR_line_MHz": 2.92}, "Sr4": {"Vzz_1e21_V_per_m2": 2.82, "asymmetry": 0.03, "isotope": "87Sr", "quadrupole_coupling_size_MHz": 20.8, "highest_NQR_line_MHz": 3.46}, "Pd": {"Vzz_1e21_V_per_m2": -5.69, "asymmetry": 0.17, "isotope": "105Pd", "quadrupole_coupling_size_MHz": 90.7, "highest_NQR_line_MHz": 27.1}, "Ge": {"Vzz_1e21_V_per_m2": 3.19, "asymmetry": 0.79, "Vzz_axis": "towards a neighbouring Sr", "isotope": "73Ge", "quadrupole_coupling_size_MHz": 15.1, "highest_NQR_line_MHz": 2.39}}}, "ground_state": {"method": "r²SCAN", "program": "our DFT code", "energy_above_hull_meV_per_atom": 107, "magnetic_order": "none"}, "notes_on_the_results": {"notes": ["By Löwdin's projections, Ge's p orbital along the axis of Vzz holds 1.07 electrons, and the two across it 1.12 each on average. These counts move charge from anions to cations, so they compare only between sites with like neighbours, and to about 0.03 electron. In our tests an imbalance of under 0.2 electron followed the gradient poorly.", "At Sr1, Sr2, Sr3, Sr4 and Pd, a coarser mesh of k-points may change the gradient by up to a quarter, or by 0.04 × 10²¹ V/m² where it is small."]}, "run_times": {"this_property": ["Our DFT code, r²SCAN single point with electric field gradients, 2 runs (11 atoms): 15 s (576 k-points) and 24 s (240 k-points) on 16 vCPUs.", "Our DFT code, r²SCAN single point (11 atoms, 240 k-points): 15 s on 16 vCPUs (AMD EPYC).", "Together these used 14 vCPU-minutes."]}}